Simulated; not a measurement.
{"material": "amorphous As₃₆Se₆₄", "nominal_atomic_percent": {"As": 36.0, "Se": 64.0}, "how_its_cells_were_made": "A learned potential (a NEP) cooled 6 melts of about 100 atoms (starting temperature 1200 K) at 0.7 K/ps, under 0.3 GPa, and another, PET-MAD, annealed them. VASP, in r²SCAN+rVV10 without spin, then relaxed each glass's atoms and volume at 0 K. The melts were cooled under a load, which was chosen to bring six trial glasses near their measured densities. So fast a quench leaves more disorder than a real glass has, and the composition may really crystallise or unmix.", "cell": "Number 4 of 6. One cell's values scatter about the glass's.", "atoms_in_the_cell": {"As": 36, "Se": 64}, "structure": {"method": "A learned potential's quench, last relaxed in r²SCAN+rVV10 by our DFT code.", "cubic_cell_side_angstrom": 14.338, "positions_angstrom": {"As": [[0.61, 10.11, 3.08], [11.89, 8.04, 7.65], [8.72, 9.89, 6.72], [5.18, 13.35, 12.68], [13.28, 3.87, 10.48], [11.86, 10.96, 2.12], [6.67, 1.47, 10.88], [3.5, 11.71, 3.56], [7.71, 10.45, 12.55], [4.0, 12.25, 7.39], [8.39, 13.91, 13.65], [2.94, 5.26, 1.26], [5.51, 7.37, 11.97], [9.56, 5.02, 1.97], [6.8, 5.92, 9.29], [6.49, 4.23, 2.33], [9.87, 8.25, 3.57], [11.73, 6.48, 11.89], [4.3, 2.21, 0.11], [0.73, 10.93, 10.47], [12.08, 14.2, 12.86], [1.03, 13.94, 3.17], [4.73, 9.14, 9.06], [3.24, 4.86, 3.74], [12.24, 12.41, 4.18], [7.14, 0.63, 2.84], [2.26, 14.11, 9.64], [10.07, 9.35, 10.46], [8.05, 13.41, 7.26], [9.68, 4.96, 7.1], [0.62, 1.45, 5.74], [3.39, 10.18, 13.99], [3.71, 8.34, 2.8], [2.69, 7.78, 9.6], [13.82, 5.14, 14.32], [9.73, 14.11, 10.29]], "Se": [[6.62, 5.52, 13.12], [3.63, 6.14, 11.15], [8.25, 4.44, 3.93], [12.61, 3.66, 1.5], [14.26, 10.03, 12.56], [1.72, 1.86, 3.64], [0.8, 6.32, 1.63], [11.9, 0.78, 10.63], [11.11, 9.91, 6.28], [11.48, 6.23, 6.11], [2.46, 2.25, 7.06], [6.43, 3.95, 7.89], [11.56, 2.33, 6.05], [11.48, 11.27, 11.07], [13.03, 14.29, 2.8], [7.98, 10.54, 10.15], [0.54, 6.11, 7.17], [4.0, 13.2, 1.67], [11.05, 3.25, 8.14], [1.2, 1.91, 9.03], [11.4, 4.07, 11.93], [14.14, 8.37, 6.85], [8.55, 1.74, 9.45], [5.01, 8.38, 14.14], [8.72, 7.25, 1.7], [12.25, 6.95, 14.17], [5.13, 2.73, 9.39], [9.27, 0.62, 3.96], [10.26, 13.14, 8.15], [5.97, 7.55, 7.72], [2.12, 3.1, 0.62], [14.22, 11.41, 5.03], [5.26, 10.09, 3.45], [9.2, 6.27, 9.06], [13.67, 1.51, 13.73], [2.82, 6.52, 7.54], [12.9, 8.9, 2.79], [4.87, 3.09, 3.69], [7.6, 13.07, 1.46], [1.83, 8.71, 12.9], [6.07, 13.5, 10.44], [7.44, 2.29, 1.12], [3.98, 11.38, 11.97], [9.56, 10.42, 2.6], [9.54, 11.8, 13.4], [8.32, 1.18, 6.03], [3.69, 9.89, 7.01], [0.71, 13.22, 11.26], [4.86, 6.65, 4.06], [1.85, 8.52, 4.37], [11.7, 5.16, 3.06], [4.43, 13.19, 5.2], [13.85, 6.23, 10.8], [1.77, 13.55, 0.92], [13.57, 3.39, 5.5], [12.98, 10.93, 9.24], [0.45, 2.36, 11.86], [1.66, 12.78, 7.74], [8.44, 11.92, 5.41], [5.14, 3.73, 12.68], [9.28, 8.58, 12.62], [7.99, 8.27, 5.1], [10.31, 0.97, 14.1], [3.58, 0.91, 12.51]]}}, "density": {"method": "The volume that VASP's r²SCAN+rVV10 gave after the learned potential's quench.", "known_error": "It was about 4% under the measured density in 32 chalcogenide glasses and films.", "g_per_cm3": 4.37}, "thermal_conductivity": {"method": "Calculated by the harmonic theory of Allen and Feldman, in r²SCAN+rVV10 without spin, by our plane-wave PAW DFT code. That relaxed the cell's atoms again at its volume, to 0.003 eV/Å, and found its force constants by perturbation theory, at 300 eV and Γ. They were interpolated to 4×4×4 wavevectors, with the long-ranged forces of the Born charges. A mode's diffusivity sums its couplings to the others by the heat flux, and we gave that sum's delta function a Gaussian's standard deviation of 0.37 meV, which is four spacings of the lower half of the modes. The modes have Bose–Einstein statistics, and the structure is frozen at every temperature. Anharmonicity, the long free paths of sound waves, any electrons' heat and a film's interfaces are left out.", "known_error": "It usually reads low, and it failed its check on changes. For about 35 chalcogenide glasses and films at room temperature, it gave a median of about 0.75 of the measured value, and 0.6 to 1.15 for eight in ten. Most bulk selenides read about 0.7, as did Ge₂Sb₂Te₅, the best-measured film, while one laboratory's films and two Te-rich glasses mostly read high. It followed the changes among bulk Ge–Ga–Se glasses, but among like tellurides it did worse than assuming none. Other temperatures are unchecked, and many such glasses soften or crystallise below 600 K.", "at_300_k_w_per_m_k": 0.149, "along_x_y_and_z_at_300_k_w_per_m_k": [0.158, 0.157, 0.132], "by_temperature_w_per_m_k": {"100 K": 0.132, "150 K": 0.141, "200 K": 0.146, "250 K": 0.148, "300 K": 0.149, "400 K": 0.15, "500 K": 0.151, "600 K": 0.151}}, "dielectric_response": {"method": "Perturbation theory in r²SCAN+rVV10 by our DFT code, on one shifted k-point, with the ions' part from the harmonic modes at Γ. One soft mode can dominate that part in a cell.", "known_error": "These weren't checked against measurements, and defect levels in a quenched cell's gap can inflate them. In 99 chalcogenide cells the electronic constant was a median 6% above that of a method in VASP, and the static one 9%.", "electronic_dielectric_constant": 7.85, "static_dielectric_constant": 9.71, "mean_born_charges_e": {"As": 1.51, "Se": -0.85}}, "run_times": ["r²SCAN+rVV10 relaxation, perturbation theory with a field and Allen–Feldman sums in our DFT code (100 atoms): 1,072 s on 16 vCPUs (AMD EPYC)."]}